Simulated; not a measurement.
{"title": "Surface group's replacement, on Si(100)-(2×1), with one NH₂ and one H on each dimer, and every NH₂ on the same side of the row: N₂H₄ replaces a surface NH₂ with NHNH₂, releasing NH₃", "sort": "surface group's replacement", "process": "Steps of this sort occur in a surface's treatment before or during atomic layer deposition. These molecules and this surface are one of many combinations that were calculated for comparison, and need not be a working process.", "equation": "NH₂* + N₂H₄ → NHNH₂* + NH₃", "notation": "A star marks what is bound to the surface.", "surface": "Si(100)-(2×1), with one NH₂ and one H on each dimer, and every NH₂ on the same side of the row", "molecules": ["N₂H₄, hydrazine", "NH₃, ammonia"], "series": [{"series": "on several surfaces: N₂H₄ replaces a surface NH₂ with NHNH₂, releasing NH₃", "what_changes": "the surface", "here": "Si(100)-(2×1), with one NH₂ and one H on each dimer, and every NH₂ on the same side of the row"}, {"series": "on Si(100)-(2×1), with one NH₂ and one H on each dimer, and every NH₂ on the same side of the row: HY replaces a surface NH₂ with Y, releasing NH₃", "what_changes": "the molecule HY", "here": "N₂H₄"}], "method": {"slab": "The slab was cut from the bulk crystal, with 7 atomic layers and an H-capped back. The lowest 2 layers and their H are held. The top's arrangement is the lowest in DFT of several that annealing with the learned potential PET-MAD-S proposed. The cell has r²SCAN+rVV10's own lattice constants. For this record DFT relaxed all but the 32 held atoms of the slab's 88 (Si₅₆N₄H₂₈), in a periodic cell of 10.87 by 10.87 Å at 90° (1.18 nm²) that is 27.5 Å high. Any DFT that went into making the slab beforehand, as for its lattice constants, was done in our DFT code, another plane-wave PAW code.", "dft": "Plane-wave PAW DFT in VASP 6.6.1, with a cutoff of 500 eV, a 2×2 mesh of k-points shifted from Γ by 0.5 and 0.5 of a step, Gaussian smearing of 0.01 eV and a dipole correction. Each gas is one molecule in a box, at the same cutoff. The PAW datasets are VASP's H_GW, N_GW_new and Si, whose projectors are applied in real space on slabs. Structures were converged on r²SCAN+rVV10's own forces, to 0.03 eV/Å unless a doubt says otherwise, by our optimiser, in which a learned potential only chooses the next point. Each energy is then a single point from a fresh start, with its total moment held at a whole number. Where a closed shell on a slab had orbitals that polarise easily, or a narrow gap, a start with opposed moments was tried too, and a triplet if that won, if the gap was narrow or, in r²SCAN+rVV10, if one atom had filled and empty levels close together. A molecule with a small gap was tried at other total moments. Other methods began from r²SCAN+rVV10's moments, and on a slab kept an open shell's total. The lowest state is given, and that search can miss a lower one. The values in HSE06-D3(BJ), rev-vdW-DF2 and RPBE are such single points on r²SCAN+rVV10's structures, and not those methods' own minima or saddles. RPBE has no dispersion term, so can put a state that dispersion binds, as it does a large adsorbed molecule, far too high. Short launches in RPBE start each run, seed its spins, and print the charges of r²SCAN+rVV10's orbitals, which they then hold still. Their energies and forces, of which VASP can warn, aren't used.", "search": "Paths were searched with the potential PET-MAD (PET-MAD-S 1.6, learned from r²SCAN without spin), with D3(BJ) added. From 1 choice of reacting atoms it relaxed 224 poses with the bonds half made, tried to climb from 32 of them to saddles, and drove the bonds from 20 other starts, and found 50 paths, repeats included. A second learned potential made 152 further searches for saddles and relaxed 200 poses of the adsorbed gas. The path that is given began as the second potential's proposal. 5 of the lowest paths were then tried in DFT. The record gives one that runs downhill from the gas if there is one, and otherwise the lowest, preferring those without side reactions. Each saddle has a negative curvature in DFT, and was followed down on both sides. A lower path, or another reaction altogether, may exist. Any barrier between the gas and the path's start wasn't searched for in DFT.", "clusters": "A value “on a cluster” is the slab's in HSE06-D3(BJ), plus the named method's less HSE06-D3(BJ)'s on H15N3Si4, which is cut from each structure around the reacting atoms, with H on its 8 cut bonds. A gas is its own cluster. Those runs are PySCF's, all-electron and scalar-relativistic (X2C), with density fitting and no counterpoise correction. The functionals are in x2c-TZVPPall with added diffuse functions, and the VV10 and rVV10 terms are evaluated on densities that were converged without them. CCSD(T) is on restricted Hartree–Fock orbitals in x2c-TZVPPall, with a frozen core, and without the empty natural orbitals that MP2 and HSE06 hardly fill. MP2 adds those orbitals and the step to x2c-QZVPPall with diffuse functions, without extrapolating. Whatever the cluster leaves out, such as most of a molecule's binding by dispersion, stays the hybrid's. As a test of the cut, the change from r²SCAN+rVV10 to HSE06-D3(BJ) in the barrier differs by 0.02 eV between cluster and slab, or 1% of that value. In six other cases, ωB97M-V's values on a cluster lay a mean 0.07 eV (6%) from its values on the whole slab in our DFT code, mostly binding more, and 0.19 eV (25%) for one adsorption.", "zero_point_terms": "They are harmonic, from the vibrations of 14 atoms at and around the reacting bonds, with all the others held. Each is for r²SCAN+rVV10's own states, and needn't suit a method whose value is between others. DFT's are from central differences of 0.03 Å, which soften the turning of an X–H, so that a free H₂'s or HF's reads up to about 200i cm⁻¹. "}, "known_errors": ["This sort of step hasn't been checked against measurements. Where 17 of our saddles' energies from the gas were set against experiments, mostly for small molecules on silicon and metals, r²SCAN+rVV10 was off by 0.38 eV on average (70% of their mean size), and too low in 16. On the same structures the error was 0.30 eV (55%) in rev-vdW-DF2, 0.28 eV (51%) in RPBE. These checks, and any counts of repeated searches, are from calculations in our DFT code, another code. On our DFT code's structures for 81 cases, VASP's barriers and energies differed from that code's by a mean 0.016 eV in r²SCAN+rVV10 (1.4% of their mean size), by 0.009 eV or less in HSE06-D3(BJ) and RPBE (under 1%), and by 0.031 eV in rev-vdW-DF2 (3%). In the 38 quickest of 64 cases that were repeated whole, r²SCAN+rVV10's values differed by a median 0.013 eV (1%). But three of those searches ended with another path or site, and had values up to fourfold, or 1.5 eV, apart.", "In 97 random steps of this kind, searched with one potential, a second search with twice the tries found a path more than 0.1 eV lower, or one with no barrier, in 16, where barriers averaged 0.9 eV. Three slower ones hadn't ended, and neither search can find a mechanism that wasn't among its routes.", "In our DFT code, a finer k-mesh moved barriers and reaction energies by under 0.01 eV on average (under 1%), and by 0.17 eV at most.", "Energies are electronic ones, extrapolated to no smearing, with no zero-point, thermal or entropy terms and no spin–orbit coupling. They hold for this slab and coverage, and the slab's size wasn't varied for this case."], "reacting_bonds": {"site_and_mechanism": "in place of an NH₂ bonded to one Si, with the molecule's hydrogen going straight to the NH₂", "bonds_to_form": ["H91–N86", "Si56–N89"], "bonds_to_break": ["N89–H91"], "bonds_free_to_break_or_stay": ["Si56–N86"]}, "outcome": "One saddle was found on the path.", "values": [{"quantity": "barrier", "definition": "The energy of the saddle less that of the adsorbed complex. The path itself starts 0.07 eV above the latter, and no barrier between those two was calculated.", "eV": {"r²SCAN+rVV10": 1.26, "CCSD(T) on a cluster": 1.5, "HSE06-D3(BJ)": 1.29, "rev-vdW-DF2": 1.17, "RPBE": 1.56, "ωB97M-V on a cluster": 1.46}, "agreement": "The slab's 3 methods with dispersion span 0.12 eV, or 10% of r²SCAN+rVV10's value.", "zero_point_term_to_add_eV": {"r²SCAN+rVV10": -0.11}}, {"quantity": "saddle's energy from the gas", "definition": "The energy of the saddle less that of the reactants apart. It's negative where the saddle lies below the gas's level.", "eV": {"r²SCAN+rVV10": 0.75, "CCSD(T) on a cluster": 1.01, "HSE06-D3(BJ)": 0.79, "rev-vdW-DF2": 0.68, "RPBE": 1.5, "ωB97M-V on a cluster": 0.97}, "agreement": "The slab's 3 methods with dispersion agree on the sign, and span 0.11 eV, or 15% of r²SCAN+rVV10's value. RPBE, without dispersion, has the same sign as r²SCAN+rVV10.", "zero_point_term_to_add_eV": {"r²SCAN+rVV10": -0.05}}, {"quantity": "reverse barrier", "definition": "The energy of the saddle less that of the path's end.", "eV": {"r²SCAN+rVV10": 1.29, "CCSD(T) on a cluster": 1.52, "HSE06-D3(BJ)": 1.34, "rev-vdW-DF2": 1.23, "RPBE": 1.51, "ωB97M-V on a cluster": 1.47}, "agreement": "The slab's 3 methods with dispersion span 0.11 eV, or 9% of r²SCAN+rVV10's value.", "zero_point_term_to_add_eV": {"r²SCAN+rVV10": -0.09}}, {"quantity": "adsorption energy", "definition": "The energy of the adsorbed complex less that of the reactants apart. It's negative where the gas binds, before it reacts. Only places near the reacting sites were searched.", "eV": {"r²SCAN+rVV10": -0.52, "CCSD(T) on a cluster": -0.49, "HSE06-D3(BJ)": -0.49, "rev-vdW-DF2": -0.48, "RPBE": -0.06, "ωB97M-V on a cluster": -0.49}, "agreement": "The slab's 3 methods with dispersion agree on the sign, and span 0.04 eV, or 8% of r²SCAN+rVV10's value. RPBE, without dispersion, has the same sign as r²SCAN+rVV10.", "zero_point_term_to_add_eV": {"r²SCAN+rVV10": 0.06}}, {"quantity": "reaction energy", "definition": "The energy of the products apart less that of the reactants apart. It's negative where the step releases energy. The surface after was relaxed from this path's end, and may not be in its lowest form.", "eV": {"r²SCAN+rVV10": -0.17, "CCSD(T) on a cluster": -0.16, "HSE06-D3(BJ)": -0.16, "rev-vdW-DF2": -0.18, "RPBE": 0.0, "ωB97M-V on a cluster": -0.15}, "agreement": "The slab's 3 methods with dispersion agree on the sign, and span 0.02 eV, or 12% of r²SCAN+rVV10's value.", "zero_point_term_to_add_eV": {"r²SCAN+rVV10": -0.03}}, {"quantity": "reaction energy before anything leaves", "definition": "The energy of the path's end less that of the reactants apart.", "eV": {"r²SCAN+rVV10": -0.54, "CCSD(T) on a cluster": -0.51, "HSE06-D3(BJ)": -0.54, "rev-vdW-DF2": -0.54, "RPBE": -0.02, "ωB97M-V on a cluster": -0.5}, "agreement": "The slab's 3 methods with dispersion agree on the sign, and span 0.00 eV, or 0% of r²SCAN+rVV10's value.", "zero_point_term_to_add_eV": {"r²SCAN+rVV10": 0.04}}, {"quantity": "desorption energy of what leaves", "definition": "The energy of the products apart less that of the path's end. It includes the surface's relaxation afterwards, and no barrier to it was searched for.", "eV": {"r²SCAN+rVV10": 0.38, "CCSD(T) on a cluster": 0.35, "HSE06-D3(BJ)": 0.38, "rev-vdW-DF2": 0.36, "RPBE": 0.01, "ωB97M-V on a cluster": 0.35}, "agreement": "The slab's 3 methods with dispersion agree on the sign, and span 0.02 eV, or 5% of r²SCAN+rVV10's value.", "zero_point_term_to_add_eV": {"r²SCAN+rVV10": -0.07}}], "rate_constants": {"about": "log₁₀ of rates in s⁻¹ over one saddle at one site, by harmonic transition-state theory. Each takes its method's energies, and r²SCAN+rVV10's quantum vibrations of the atoms that the zero-point terms cover, with those under 50 cm⁻¹ raised to that. The spread is that of the methods with dispersion. It isn't the whole error, since tunnelling, other paths, anharmonic motion and the other atoms' entropy are left out. None is given where a barrier is too low for the theory, or from a molecule that the method binds by under 3kT. They haven't been checked against measurements, and aren't rates of growth or etching.", "tables": [{"of": "From the gas over the saddle. It's for a free site and an ideal gas at 1 Torr, and holds while adsorbed molecules mostly desorb again. None is given where they would mostly fill the site.", "rates": [{"celsius": 100, "log10_per_second": {"r²SCAN+rVV10": -8.5, "CCSD(T) on a cluster": -12.1, "HSE06-D3(BJ)": -9.2, "rev-vdW-DF2": -7.7, "RPBE": -18.7, "ωB97M-V on a cluster": -11.6}, "spread_in_decades": 4.4}, {"celsius": 200, "log10_per_second": {"r²SCAN+rVV10": -6.5, "CCSD(T) on a cluster": -9.3, "HSE06-D3(BJ)": -7.0, "rev-vdW-DF2": -5.8, "RPBE": -14.5, "ωB97M-V on a cluster": -8.9}, "spread_in_decades": 3.5}, {"celsius": 300, "log10_per_second": {"r²SCAN+rVV10": -5.2, "CCSD(T) on a cluster": -7.5, "HSE06-D3(BJ)": -5.6, "rev-vdW-DF2": -4.6, "RPBE": -11.8, "ωB97M-V on a cluster": -7.2}, "spread_in_decades": 2.9}, {"celsius": 400, "log10_per_second": {"r²SCAN+rVV10": -4.2, "CCSD(T) on a cluster": -6.2, "HSE06-D3(BJ)": -4.6, "rev-vdW-DF2": -3.7, "RPBE": -9.8, "ωB97M-V on a cluster": -5.9}, "spread_in_decades": 2.5}]}, {"of": "From the adsorbed complex over the saddle. The molecule can desorb instead, so this doesn't rank gases by how readily they react.", "rates": [{"celsius": 100, "log10_per_second": {"r²SCAN+rVV10": -4.2, "CCSD(T) on a cluster": -7.4, "HSE06-D3(BJ)": -4.5, "rev-vdW-DF2": -2.9, "RPBE": null, "ωB97M-V on a cluster": -6.8}, "spread_in_decades": 4.5}, {"celsius": 200, "log10_per_second": {"r²SCAN+rVV10": -1.0, "CCSD(T) on a cluster": -3.5, "HSE06-D3(BJ)": -1.2, "rev-vdW-DF2": 0.1, "RPBE": null, "ωB97M-V on a cluster": -3.0}, "spread_in_decades": 3.6}, {"celsius": 300, "log10_per_second": {"r²SCAN+rVV10": 1.2, "CCSD(T) on a cluster": -0.9, "HSE06-D3(BJ)": 1.0, "rev-vdW-DF2": 2.0, "RPBE": null, "ωB97M-V on a cluster": -0.5}, "spread_in_decades": 2.9}, {"celsius": 400, "log10_per_second": {"r²SCAN+rVV10": 2.7, "CCSD(T) on a cluster": 0.9, "HSE06-D3(BJ)": 2.5, "rev-vdW-DF2": 3.4, "RPBE": null, "ωB97M-V on a cluster": 1.2}, "spread_in_decades": 2.5}]}, {"of": "Backwards from the path's end over the saddle. The molecule can desorb instead, so this doesn't rank gases by how readily they react.", "rates": [{"celsius": 100, "log10_per_second": {"r²SCAN+rVV10": -4.7, "CCSD(T) on a cluster": -7.8, "HSE06-D3(BJ)": -5.4, "rev-vdW-DF2": -3.9, "RPBE": null, "ωB97M-V on a cluster": -7.2}, "spread_in_decades": 3.9}, {"celsius": 200, "log10_per_second": {"r²SCAN+rVV10": -1.4, "CCSD(T) on a cluster": -3.8, "HSE06-D3(BJ)": -1.9, "rev-vdW-DF2": -0.7, "RPBE": null, "ωB97M-V on a cluster": -3.3}, "spread_in_decades": 3.1}, {"celsius": 300, "log10_per_second": {"r²SCAN+rVV10": 0.8, "CCSD(T) on a cluster": -1.2, "HSE06-D3(BJ)": 0.4, "rev-vdW-DF2": 1.4, "RPBE": null, "ωB97M-V on a cluster": -0.8}, "spread_in_decades": 2.6}, {"celsius": 400, "log10_per_second": {"r²SCAN+rVV10": 2.4, "CCSD(T) on a cluster": 0.7, "HSE06-D3(BJ)": 2.0, "rev-vdW-DF2": 2.8, "RPBE": null, "ωB97M-V on a cluster": 1.0}, "spread_in_decades": 2.1}]}]}, "notes": ["Where two minima follow each other on the path, the saddle between them wasn't located. They can differ in conformation or in bonding.", "A separate search over sites and conformers found no product of this equation alone that lies more than 0.05 eV below this path's.", "HSE06-D3(BJ)'s exact exchange is on VASP's coarser grid (PRECFOCK = Fast). "], "states": {"about": "All of these are r²SCAN+rVV10's, unless a key names another method. An atom's number is its place in the cell, and a bonded neighbour is any atom within about 1.3 times the sum of the covalent radii, which at a saddle can be a mere contact. Energies count from the surface before the step, with any arriving gas far away. An imaginary wavenumber is from DFT's curvature along a direction that the optimiser's model gave, so its size is roughly a lower limit. Stiff vibrations are the harmonic ones above 1300 cm⁻¹, of the atoms around the reacting bonds alone. A slab's gap and edges are those of the whole thin slab at its k-points, surface states and underside included, so they aren't the material's own. Those points omit Γ, so they can overstate even the slab's gap, and serve only to compare states. Where a molecule has no bound empty level, its LUMO is a state of its box. The dipole is the whole cell's, and is positive where its positive end is on top. Bader's charges are left out where their basins were doubtful, and on a slab with covalent bonds between like atoms, where their signs can mislead. Hirshfeld's are on another scale, and are usually several times smaller. ", "in_order": [{"state": "the surface before the step", "is": "a minimum", "lengths_Å": {"Si56–N86": 1.74}, "stiff_vibrations_per_cm": [1567, 2124, 3480, 3567], "bonded_neighbours_Å": {"Si56": "N86 1.74, Si48 2.36, Si47 2.37, Si51 2.42", "N86": "H88 1.01, H87 1.01, Si56 1.74"}, "hirshfeld_charges_e": {"Si56": 0.15, "N86": -0.3}, "gap_eV": {"r²SCAN+rVV10": 1.52, "HSE06-D3(BJ)": 1.96}, "band_edges_from_the_vacuum_eV": {"r²SCAN+rVV10": {"highest_filled": -4.54, "lowest_empty": -3.02}, "HSE06-D3(BJ)": {"highest_filled": -4.84, "lowest_empty": -2.87}}, "dipole_e_Å": 0.43}, {"state": "the arriving gas", "is": "a molecule of N₂H₄", "lengths_Å": {"N89–H91": 1.02}, "stiff_vibrations_per_cm": [1328, 1666, 1680, 3418, 3430, 3524, 3530], "bonded_neighbours_Å": {"N89": "H92 1.01, H91 1.02, N90 1.43", "H91": "N89 1.02"}, "hirshfeld_charges_e": {"N89": -0.2, "H91": 0.1}, "homo_lumo_gap_eV": {"r²SCAN+rVV10": 5.76, "HSE06-D3(BJ)": 6.31}}, {"state": "the adsorbed complex", "is": "a minimum off the path, the lowest that was found with the gas whole, which may lie at another site", "energy_eV": -0.52, "lengths_Å": {"N89–H91": 1.01, "N89–H87": 2.28, "N89–H74": 2.3}, "bonded_neighbours_Å": {"H74": "N73 1.02", "H87": "N86 1.02", "N89": "H91 1.01, H92 1.02, N90 1.44", "H91": "N89 1.01"}, "hirshfeld_charges_e": {"H74": 0.08, "H87": 0.09, "N89": -0.15, "H91": 0.11}, "gap_eV": {"r²SCAN+rVV10": 1.54, "HSE06-D3(BJ)": 1.99}, "dipole_e_Å": 0.39}, {"state": "the path's start", "is": "a minimum", "energy_eV": -0.45, "lengths_Å": {"H91–N86": 3.5, "Si56–N89": 3.64, "N89–H91": 1.02, "Si56–N86": 1.74}}, {"state": "intermediate 1", "is": "a minimum", "energy_eV": -0.14, "lengths_Å": {"H91–N86": 2.91, "Si56–N89": 2.25, "N89–H91": 1.03, "Si56–N86": 1.76}}, {"state": "the saddle", "is": "a saddle", "energy_eV": 0.75, "lengths_Å": {"H91–N86": 1.32, "Si56–N89": 1.92, "N89–H91": 1.26, "Si56–N86": 2.0}, "angles_deg": {"N89–H91–N86": 132, "Si56–N86–H91": 75, "H91–N89–Si56": 79, "N86–Si56–N89": 74}, "imaginary_wavenumber_per_cm": 1270, "bonded_neighbours_Å": {"Si56": "N89 1.92, N86 2.00, Si48 2.37, Si47 2.37, Si51 2.59", "N86": "H87 1.02, H88 1.02, H91 1.32, Si56 2.00", "N89": "H92 1.02, H91 1.26, N90 1.43, Si56 1.92", "H91": "N89 1.26, N86 1.32"}, "hirshfeld_charges_e": {"Si56": 0.16, "N86": -0.25, "N89": -0.12, "H91": 0.08}, "gap_eV": {"r²SCAN+rVV10": 1.56, "HSE06-D3(BJ)": 2.0}, "dipole_e_Å": 0.45}, {"state": "intermediate 2", "is": "a minimum", "energy_eV": 0.07, "lengths_Å": {"H91–N86": 1.02, "Si56–N89": 1.78, "N89–H91": 2.53, "Si56–N86": 2.24}}, {"state": "the path's end", "is": "a minimum", "energy_eV": -0.54, "lengths_Å": {"H91–N86": 1.01, "Si56–N89": 1.72, "N89–H91": 3.52, "Si56–N86": 4.17}, "bonded_neighbours_Å": {"Si56": "N89 1.72, Si48 2.36, Si47 2.39, Si51 2.41", "N86": "H87 1.01, H91 1.01, H88 1.02", "N89": "H92 1.03, N90 1.43, Si56 1.72", "H91": "N86 1.01"}, "hirshfeld_charges_e": {"Si56": 0.14, "N86": -0.24, "N89": -0.21, "H91": 0.11}, "gap_eV": {"r²SCAN+rVV10": 1.54, "HSE06-D3(BJ)": 1.98}, "dipole_e_Å": 0.45}, {"state": "the surface after the step", "is": "a minimum", "lengths_Å": {"Si56–N89": 1.74}, "stiff_vibrations_per_cm": [1309, 1394, 1684, 2115, 3329, 3486, 3505], "bonded_neighbours_Å": {"Si56": "N89 1.74, Si48 2.35, Si47 2.38, Si51 2.41", "N89": "H92 1.01, N90 1.43, Si56 1.74"}, "hirshfeld_charges_e": {"Si56": 0.14, "N89": -0.21}, "gap_eV": {"r²SCAN+rVV10": 1.55, "HSE06-D3(BJ)": 1.99}, "band_edges_from_the_vacuum_eV": {"r²SCAN+rVV10": {"highest_filled": -4.65, "lowest_empty": -3.1}, "HSE06-D3(BJ)": {"highest_filled": -4.96, "lowest_empty": -2.97}}, "dipole_e_Å": 0.38}, {"state": "the leaving gas", "is": "a molecule of NH₃", "lengths_Å": {"H91–N86": 1.01}, "stiff_vibrations_per_cm": [1661, 1665, 3447, 3569, 3572], "bonded_neighbours_Å": {"N86": "H88 1.01, H91 1.01, H87 1.01", "H91": "N86 1.01"}, "hirshfeld_charges_e": {"N86": -0.3, "H91": 0.1}, "homo_lumo_gap_eV": {"r²SCAN+rVV10": 6.21, "HSE06-D3(BJ)": 6.75}}]}, "structures": {"about": "Positions in Å of the reacting groups and the atoms that hold them, with the vacuum along +z. The slab is periodic in its plane, so two bonded atoms may be printed a cell apart. The minima and saddles are r²SCAN+rVV10's.", "the path's start": "Si47 -1.28 1.28 13.69; Si48 1.42 3.98 13.75; Si51 2.19 0.50 14.97; Si56 0.46 2.19 15.00; N86 -0.16 2.47 16.59; H87 -0.96 3.08 16.67; H88 0.48 2.61 17.37; N89 3.03 2.49 17.55; N90 2.10 2.06 18.55; H91 3.04 3.51 17.54; H92 3.97 2.16 17.72; H93 2.51 2.07 19.48; H94 1.86 1.10 18.34", "the saddle": "Si47 -1.26 1.27 13.75; Si48 1.45 3.98 13.72; Si51 2.19 0.54 14.90; Si56 0.36 2.38 15.08; N86 -0.94 3.69 15.85; H87 -1.92 3.59 15.58; H88 -0.72 4.68 15.81; N89 0.46 2.18 16.99; N90 0.28 0.91 17.64; H91 -0.48 3.02 16.88; H92 1.29 2.63 17.38; H93 0.94 0.25 17.23; H94 -0.66 0.59 17.39", "the path's end": "Si47 -1.27 1.30 13.74; Si48 1.44 4.00 13.74; Si51 2.23 0.49 14.92; Si56 0.55 2.22 15.00; N86 -0.24 5.49 17.46; H87 -1.07 5.97 17.11; H88 0.57 5.97 17.08; N89 0.33 2.66 16.65; N90 -0.02 1.69 17.65; H91 -0.24 5.63 18.47; H92 0.03 3.60 16.93; H93 0.79 1.10 17.81; H94 -0.78 1.09 17.33"}, "run_times": ["search for the step's paths with the learned potential PET-MAD and D3(BJ) (94 atoms): 2,811 s on 16 vCPUs (AMD EPYC).", "first guesses at the step's saddles with the learned potential PET-MAD and D3(BJ) (94 atoms): 402 s on 16 vCPUs (AMD EPYC).", "searches for saddles and their ends with a learned potential, and not DFT, 3 runs (94 atoms): 20 to 140 s each on one shared H100.", "relaxations with a learned potential, and not DFT, 2 runs (90 to 94 atoms): 21 to 39 s each on one shared H100.", "checks of the proposed structures with the learned potential PET-MAD and D3(BJ), 2 runs (94 atoms): 29 to 98 s each on 8 vCPUs (AMD EPYC, Intel Xeon).", "search for the lowest product with the learned potential PET-MAD and D3(BJ) (94 atoms): 248 s on 16 vCPUs (AMD EPYC).", "single points of a molecule or a capped cluster in HSE06-D3(BJ), ωB97M-V, r²SCAN+rVV10, in a triple-zeta basis, in PySCF, 7 runs (4 to 22 atoms): 10 to 160 s each on 8 vCPUs (AMD EPYC, Intel Xeon).", "CCSD(T) of a molecule or a capped cluster in a triple-zeta basis, with MP2 in a quadruple-zeta one, in PySCF, 4 runs (4 to 18 atoms): 7 to 204 s each on 8 vCPUs (Intel Xeon).", "CCSD(T) of a molecule or a capped cluster in a triple-zeta basis, with MP2 in a quadruple-zeta one, in PySCF, 3 runs (22 atoms): 299 to 385 s each on 16 vCPUs (AMD EPYC, Intel Xeon)."]}